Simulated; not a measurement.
{"formula": "Ta3CoGa2C", "space_group": "Fd-3m", "property": "electric field gradients and quadrupole couplings", "method": {"name": "r²SCAN", "program": "dft", "known_error": "In our tests on 74 crystals, none a known magnet or with a U, 83 quadrupole couplings lay typically 10% from the measured ones, but small ones can be far off, and in four salts with nearly degenerate d orbitals Fe's Mössbauer splittings were mostly 1.6 to 3 times too large."}, "notes": ["The gradients are for atoms at rest. Vzz is the tensor's principal value of largest size. A coupling is the size of eQVzz/h, for the isotope's tabulated quadrupole moment Q (Stone, IAEA, INDC(NDS)-0833, 2021).", "Spin–orbit coupling is left out, which can move the gradients at and beside Ta. In our tests it moved some heavy elements' by next to nothing, and Bi's in Bi₂Se₃ by over half.", "The gradients are those of the magnetic state, whose order, uneven filling of the orbitals or slight distortion can give a site a gradient or an asymmetry that the structure's symmetry forbids. Where it makes a site's atoms differ, the largest is given. An NQR line leaves out the hyperfine field of that order, which would split it."], "caution": "Some of these results are doubtful; see the notes after them.", "values": {"sites": {"Ta": {"Vzz_1e21_V_per_m2": -28.7, "asymmetry": 0.24, "isotope": "181Ta", "quadrupole_coupling_size_MHz": 2201, "highest_NQR_line_MHz": 469}, "Co": {"Vzz_1e21_V_per_m2": -4.88, "asymmetry": 0.02, "isotope": "59Co", "quadrupole_coupling_size_MHz": 49.6, "highest_NQR_line_MHz": 10.6}, "Ga": {"Vzz_1e21_V_per_m2": 3.03, "asymmetry": 0.0, "Vzz_axis": "along ⟨111⟩", "isotope": "69Ga", "quadrupole_coupling_size_MHz": 12.5, "highest_NQR_line_MHz": 6.26}, "C": {"Vzz_1e21_V_per_m2": -0.4, "asymmetry": 0.0}}}, "structure": {"origin_choice": 2, "cell": {"a": 11.503}, "sites": [["Ta", "48f", 0.4349, 0.125, 0.125], ["Co", "16c", 0, 0, 0], ["Ga", "32e", 0.2079, 0.2079, 0.2079], ["C", "16d", 0.5, 0.5, 0.5]], "relaxed_in": "r²SCAN", "starting_structure": "a guess, made by putting other elements into another crystal's structure, and relaxing or resizing it with learned potentials"}, "ground_state": {"method": "r²SCAN", "program": "dft", "energy_above_hull_meV_per_atom": 0, "magnetic_order": "antiferromagnetic", "kind_of_order_is_decided_in_this_method": false}, "notes_on_the_results": {"notes": ["Among the atoms of Ga, Vzz lies along 4 different directions.", "By Löwdin's projections, Ga's p orbital along the axis of Vzz holds 0.81 electrons, and the two across it 0.91 each on average. These counts move charge from anions to cations, so they compare only between sites with like neighbours, and to about 0.03 electron. In our tests an imbalance of under 0.2 electron followed the gradient poorly.", "At Ta, Co and C, a coarser mesh of k-points may change the gradient by up to a quarter, or by 0.04 × 10²¹ V/m² where it is small.", "The remaining notes are on the crystal's structure and ground state.", "The magnetic order is undecided, since the lowest states are too close to rank with confidence. Only some starts reach its moments, and DFT often gives such a metal moments that the real one lacks, so this one's may not be real."]}, "run_times": {"this_property": ["r²SCAN single point with electric field gradients, 2 runs (28 atoms, spin-polarised): 1.9 min (5×5×5 k-mesh) and 5.0 min (7×7×7 k-mesh) on 16 vCPUs (Intel Xeon).", "r²SCAN single point (28 atoms, 6×6×6 k-mesh, spin-polarised): 3.2 min on 16 vCPUs (Intel Xeon).", "Together these used 2.7 vCPU-hours."]}}